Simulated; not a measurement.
{"fragment": "CH2OH", "formula": "CH3O", "covered_by": "PF3*, 3 in the cell, or 2.9 a nm²", "face": "Ir(111)", "about": "Part of a network of reactions for the thermal atomic layer deposition of Ir on itself. The slab was cut from the crystal at rev-vdW-DF2's lattice (a = 3.859 Å), and is 11.1 Å thick, with its lowest 67% of atoms held. In rev-vdW-DF2's tests of this slab with Cl, CO and an adatom, a finer k-mesh than the energies' moved an energy of adsorption by up to 0.02 eV (1.0%), a wider cell (where the site was the same) by 0.05 eV (2.3%), and more held layers by 0.06 eV (2.9%), where the percentages are of those energies' mean size.", "method": "Plane-wave PAW DFT in our DFT code. rev-vdW-DF2 made the structures and vibrations, from starts that learned potentials proposed, and r²SCAN+rVV10, optB88-vdW and RPBE are single points on those structures. optB88-vdW is close kin to rev-vdW-DF2, so their agreement shows little. RPBE has no dispersion, so it binds large fragments too weakly, to the slab and to each other. A star marks what is adsorbed. Energies are electronic, with no zero-point energy unless they say so. PET-MAD ran with D3 dispersion. The slab is Ir96, with its lowest 64 atoms held, in a cell of 1.03 nm² by 27.5 Å, with a dipole correction. Its k-mesh is 2×2 shifted for structures and 3×3 shifted for energies, which are extrapolated from a Gaussian smearing of 0.2 eV. Each energy had a search for lower electronic states. rev-vdW-DF2's also tested for a magnet, and the other methods have spin only where it found one. In a bond or a structure the slab's atoms are marked (s) and the layer's (l), and z is from the slab's highest atom under the layer alone. Atoms count as bonded within 1.22 times the sum of their covalent radii plus 0.1 Å, and hollows of different stacking aren't told apart. Wavenumbers are with the slab held still, so by the reduced mass the stretch of a bond to one of its atoms is too low, by up to about half where that atom is much the lighter. The layer is held still too, so the stretch of a heavy atom's bond to one of its light atoms can be several times too low. The layer's copies are spectators, and whatever the equation names is added to them. Every structure has that same count, which stay whole on the slab but are arranged anew, and its energy is taken against the layer alone, as its own search arranged it, which needn't be the lowest way. What is added can squeeze the spectators into the rest of a small cell, which can cost more than on a wide face at this coverage. Only a metal atom that is added, bare or in a complex, may bond to spectators, and not if one of its ligands is their like. Any other bond to one counts as another species, and so as another step. Whether such a layer would form, or last at a process's temperature, isn't tested here.", "the_layer_alone_in_rev-vdW-DF2": {"copies_by_their_bonds": {"P to 1 Ir": 3}}, "known_errors": ["Against 9 binding energies of H, O and small molecules on Ru, Rh and Ir, derived from measurements, the mean absolute error was 0.33 eV (29% of the mean size) in rev-vdW-DF2, 0.49 (43%) in r²SCAN+rVV10, 0.33 (29%) in optB88-vdW and 0.29 (25%) in RPBE. In rev-vdW-DF2, all of them were too strong. RPBE's error is mostly that of NH₃ and two alkanes, which it binds too weakly or not at all. In rev-vdW-DF2, 7 differences between them of over 0.2 eV (0.61 on average) were 25% off, and 100% had the right sign. So rev-vdW-DF2 missed our pass mark (0.2 eV and 25%, with differences under 50% off and 85% right in sign). Trends between faces are barely tested. No measured case had a halogen, a precursor or a large ligand, or was on Mo or a compound.", "That check is of clean faces. Among spectators only two values were checked, water's binding among O on Ru and CO's barrier to burning among O on Rh (with 0.44 of a layer, against the measured 0.5), and the mean absolute error was 0.18 eV (20% of the mean size) in rev-vdW-DF2, 0.33 (37%) in r²SCAN+rVV10, 0.18 (21%) in optB88-vdW and 0.27 (30%) in RPBE. These are too few for a pass.", "A lower arrangement may exist. A fragment that is no step's reactant has seldom had such a start.", "Of 161 random states and tops on covered faces, a search twice as long from another seed found one lower by over 0.1 eV for 29 (18%), by 1.12 eV at most, and only a higher one for 25. It found one for 1 of the 2 that had none.", "In 14 random cases with no spin in the narrower cells, VASP's r²SCAN+rVV10 gave the saddles' heights over their two ends within 0.008 eV of this program's on average (1.0% of their mean size), and 0.04 eV at worst."], "search": "The learned potential PET-MAD relaxed 72 starts, and then 32 changes to the lowest. Some were set aside, as it broke up (6 starts). Another learned potential relaxed the lowest again. DFT relaxed 5 of the proposed structures.", "reaction": "CH4(g) + H2O(g) → CH2OH* + 1.5 H2(g)", "its_energy_eV": {"covered": {"rev-vdW-DF2": 0.7, "r²SCAN+rVV10": 0.67, "optB88-vdW": 0.64, "RPBE": 1.62, "range": "0.98 eV, 108% of their mean size (0.06 eV without RPBE)", "signs": "agree"}, "clean": {"rev-vdW-DF2": 0.74, "r²SCAN+rVV10": 0.68, "optB88-vdW": 0.73, "RPBE": 1.61}}, "rise_from_the_clean_face_eV": {"rev-vdW-DF2": -0.04, "r²SCAN+rVV10": -0.01, "optB88-vdW": -0.09, "RPBE": 0.01, "range": "0.10 eV, of values near zero (0.08 eV without RPBE)", "signs": "too near zero to tell"}, "in_rev-vdW-DF2": {"bonded": "C to 1 Ir; O to 1 Ir", "bonded_on_the_clean_face": "C to 1 Ir; O to 1 Ir", "bonds_to_the_slab_Å": {"C1–Ir(s)": [2.09], "O4–Ir(s)": [2.27]}, "own_bonds_Å": {"C1–H2": 1.1, "C1–H3": 1.1, "C1–O4": 1.48, "O4–H5": 0.98}, "bader_charge_e": -0.06, "bader_charges_e": {"C1": 0.26, "H2": 0.05, "H3": 0.04, "O4": -0.99, "H5": 0.58}, "work_function_eV": {"the_layer_alone": 5.55, "with_it": 5.2}, "wavenumbers_cm-1": "133 158 168 315 549 584 712 790 1073 1171 1271 1396 2956 3032 3542", "to_the_nearest_spectators_Å": ["H5–F(l) 2.43", "H2–F(l) 3.07", "O4–P(l) 3.46"], "structure_Å": "C1 0.00 0.00 1.91; H2 0.96 0.28 2.36; H3 -0.49 -0.80 2.48; O4 -0.84 1.21 1.99; H5 -1.75 0.93 2.23; Ir(s) 0.26 -0.53 -0.09; Ir(s) -1.09 1.80 -0.19; F(l) -3.80 -0.19 2.90; F(l) 2.19 3.05 2.91; P(l) -2.48 4.26 2.15"}, "run_times": ["a search for a fragment's layers with the learned potential PET-MAD (128 atoms): 2,328 s on 16 vCPUs (AMD EPYC).", "anneals by molecular dynamics, and relaxations with a learned potential, and not DFT (108 atoms): 124 s on one shared H100.", "relaxations with a learned potential, and not DFT, 2 runs (108 to 113 atoms): 1 to 2 s each on one shared H100.", "rev-vdW-DF2 relaxation of a slab in our DFT code, 10 runs (108 to 113 atoms): 72 to 304 s each on 16 vCPUs (AMD EPYC, Intel Xeon).", "rev-vdW-DF2 single point on a slab in our DFT code, with a search for lower electronic states, 3 runs (108 to 113 atoms): 36 to 683 s each on 16 vCPUs (AMD EPYC).", "a search for a fragment's poses with the learned potential PET-MAD (101 atoms): 215 s on 16 vCPUs (AMD EPYC).", "a search for a fragment's poses among spectators with the learned potential PET-MAD (113 atoms): 667 s on 16 vCPUs (AMD EPYC).", "r²SCAN+rVV10 single point on a slab in our DFT code, with a search for lower electronic states, 2 runs (108 to 113 atoms): 253 to 567 s each on 16 vCPUs (AMD EPYC, Intel Xeon).", "optB88-vdW single point on a slab in our DFT code, with a search for lower electronic states, 2 runs (108 to 113 atoms): 64 to 131 s each on 16 vCPUs (AMD EPYC).", "RPBE single point on a slab in our DFT code, with a search for lower electronic states, 2 runs (108 to 113 atoms): 71 to 80 s each on 16 vCPUs (AMD EPYC).", "rev-vdW-DF2 force constants of an adsorbate by finite differences in our DFT code (113 atoms): 780 s on 16 vCPUs (AMD EPYC)."]}